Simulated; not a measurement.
{"formula": "ZnCr2O4", "space_group": "Fd-3m", "property": "electric field gradients and quadrupole couplings", "method": {"name": "r²SCAN+U (U = 1 eV on Cr)", "program": "dft", "known_error": "In our tests on 74 crystals, none a known magnet or with a U, 83 quadrupole couplings lay typically 10% from the measured ones, but small ones can be far off, and in four salts with nearly degenerate d orbitals Fe's Mössbauer splittings were mostly 1.6 to 3 times too large."}, "notes": ["The gradients are for atoms at rest. Vzz is the tensor's principal value of largest size. A coupling is the size of eQVzz/h, for the isotope's tabulated quadrupole moment Q (Stone, IAEA, INDC(NDS)-0833, 2021).", "The gradients are those of the magnetic state, whose order, uneven filling of the orbitals or slight distortion can give a site a gradient or an asymmetry that the structure's symmetry forbids. Where it makes a site's atoms differ, the largest is given. An NQR line leaves out the hyperfine field of that order, which would split it.", "The remaining notes are on the crystal's structure and ground state.", "In our tests on oxides, the gap in r²SCAN with a U missed measured ones by 0.5 eV on average, and was about as often too wide as too narrow.", "r²SCAN+U can choose the wrong magnetic order, or give one to a crystal that really has none."], "caution": "The crystal's structure or ground state is in some doubt; see the notes after the results.", "values": {"sites": {"Zn": {"Vzz_1e21_V_per_m2": 0.29, "asymmetry": 0.42, "isotope": "67Zn", "quadrupole_coupling_size_MHz": 0.861, "highest_NQR_line_MHz": 0.25}, "Cr": {"Vzz_1e21_V_per_m2": -0.69, "asymmetry": 0.34, "isotope": "53Cr", "quadrupole_coupling_size_MHz": 2.51, "highest_NQR_line_MHz": 1.28}, "O": {"Vzz_1e21_V_per_m2": 2.13, "asymmetry": 0.01, "Vzz_axis": "along ⟨111⟩ (towards a neighbouring Zn)", "isotope": "17O", "quadrupole_coupling_size_MHz": 1.32, "highest_NQR_line_MHz": 0.396}}}, "structure": {"origin_choice": 2, "cell": {"a": 8.33}, "sites": [["Zn", "8a", 0.125, 0.125, 0.125], ["Cr", "16d", 0.5, 0.5, 0.5], ["O", "32e", 0.2611, 0.2611, 0.2611]], "relaxed_in": "r²SCAN+U (U = 1 eV on Cr)", "starting_structure": "a measured one from the Crystallography Open Database"}, "ground_state": {"method": "r²SCAN+U", "program": "dft", "energy_above_hull_meV_per_atom": 0, "magnetic_order": "antiferromagnetic"}, "notes_on_the_results": {"notes": ["By Löwdin's projections, O's p orbital along the axis of Vzz holds 1.71 electrons, and the two across it 1.72 each on average. These counts move charge from anions to cations, so they compare only between sites with like neighbours, and to about 0.03 electron. So small an imbalance says little about the gradient.", "The remaining notes are on the crystal's structure and ground state.", "In its magnetic order, a distortion strains the crystal by up to 0.2%, which is averaged out in the structure that is given."]}, "run_times": {"this_property": ["r²SCAN+U single point with electric field gradients (28 atoms, 150 k-points, spin-polarised): 24 s on 16 vCPUs (AMD EPYC).", "r²SCAN+U single point (28 atoms, 150 k-points, spin-polarised): 25 s on 16 vCPUs (AMD EPYC).", "Together these used 13 vCPU-minutes."]}}